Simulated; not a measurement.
{"formula": "Ba2LaBiO6", "space_group": "C2/m", "property": "point defect", "of": {"defect": "La vacancy"}, "method": {"name": "r²SCAN supercell at one k-point, searched from several starting structures in PBEsol, corrected for its size, and set against HSE06's band edges", "program": "VASP 6.6.1, with our DFT code for the band edges and the permittivity, and pydefect 0.10.1 for the correction", "known_error": "This sort of defect wasn't checked systematically, but donors' levels deeper than 0.1 eV were 0.4 eV from measured ones on average, and anion vacancies' 0.6 eV; formation energies were 0.5 eV off for Schottky and Frenkel pairs, nearly all in halides, and a like calculation of neutral oxygen vacancies was 0.8 eV off."}, "notes": ["Charges from +3 to −3 were calculated, in a supercell of 60 atoms whose images lie 10.7 Å apart. There, at one mean-value k-point, away from Γ, VASP relaxed 53 defect structures with PBEsol, and then, with r²SCAN, the best at each charge that the defect held. A relaxation stops, often at its first step in the second functional, once it is predicted to gain under 4 meV more in the first or 8 meV in the second, and that gain is counted. One that runs out of steps may have up to 50 meV left. The size correction (after Kumagai and Oba) uses a static permittivity of 19 to 29 by axis.", "The band edges are HSE06's, by our DFT code, 3.5 eV apart. Aligned by the mean electrostatic potential, HSE06's valence-band top lies 0.64 eV below r²SCAN's, and its conduction-band bottom 0.26 eV above r²SCAN's, whose gap is 2.59 eV with the supercell's settings. These values leave out spin–orbit coupling, which narrows the ground state's gap by 0.03 eV. Unless it is said below, a deep level stays put while those edges move, so its depth changes by that edge's shift.", "Each charge's spin was chosen at a k-point that splits degenerate levels, and in PBEsol unless another came close there, so a higher one may be the true one. Only the nearest neighbours are listed, so longer bonds may be left out.", "The remaining notes are on the crystal's structure and ground state.", "The gap in r²SCAN is typically 20 to 30% too narrow, by our tests."], "caution": "Some of these results are doubtful; see the notes after them.", "values": {"stable_charges": null, "transition_levels": null, "formation_energy_with_fermi_level_at_valence_band_top_eV": null, "formation_energy_with_fermi_level_in_mid_gap_eV": null}, "structure": {"cell": {"a": 10.715, "b": 6.205, "c": 6.27, "beta": 125.11}, "sites": [["Ba", "4i", 0.2475, 0, 0.739], ["La", "2a", 0, 0, 0], ["Bi", "2d", 0, 0.5, 0.5], ["O", "4i", 0.266, 0, 0.1887], ["O", "8j", 0.043, 0.2613, 0.3099]], "relaxed_in": "r²SCAN", "starting_structure": "a calculated one from the Materials Project"}, "ground_state": {"method": "r²SCAN", "program": "our DFT code", "energy_above_hull_meV_per_atom": 0, "magnetic_order": "none"}, "notes_on_the_results": {"notes": ["The defect's levels aren't settled, since at a charge of +1 the whole cell rearranged. Started from the same rearrangement, the perfect supercell gains nothing that matters in PBEsol, so the rearrangement is the defect's own, and reaches too far for this cell.", "The study goes on without counting those runs of the defect, so none of the numbers below is settled. As the Fermi level rises through the gap, the defect's charge goes from +2 to +1, then 0, then −3. (+2/+1) lies 1.21 eV above the valence-band top and 2.29 eV below the conduction-band bottom. (+1/0) lies 1.53 eV above the valence-band top and 1.97 eV below the conduction-band bottom. (0/−3) lies 1.55 eV above the valence-band top and 1.95 eV below the conduction-band bottom. It takes more than one electron at once (negative U), and there the charge −1 lies 0.19 eV higher and −2 lies 0.26 eV higher with its hole self-trapped (and its self-interaction taken out).", "At a charge of −3, its 6 nearest O (at first 2.37 Å away) move about 0.05 Å outwards. At a charge of 0, with one unpaired electron and 88% of the atoms' spin on two O, one O atom nearby moves 1.8 Å, and then has 1 O at 1.34 Å. At a charge of +1, with two unpaired electrons and 88% of the atoms' spin on two O, one O atom nearby moves 1.3 Å towards the site, and then has 1 O at 1.24 Å, while 2 other O atoms move 0.7 to 1.1 Å towards the site. At a charge of +2, with one unpaired electron and 89% of the atoms' spin on three O, one O atom nearby moves 1.9 Å towards the site, and then has 2 O at 1.36 Å.", "Formation energy, not settled: 3.49 eV with the Fermi level in mid-gap (1.36 eV at the valence-band top and −1.76 eV at the conduction-band bottom), under the conditions of growth that favour the defect most, with a chemical potential, counted from the element at 0 K, of −8.17 eV for La, in equilibrium with O₂ gas at 1000 K and 1 bar and solid Ba₂BiO₄ (structure by analogy). Under the conditions that favour it least, it costs 1.60 eV more. Where the energy is below zero, the defect would form until it had moved the Fermi level.", "At a charge of 0 the defect can capture an electron from the conduction-band bottom, which frees 1.76 eV. Its luminescence isn't settled, since its levels aren't, so these numbers are only for information. The atoms then move, by 5.4 amu^½ Å in mass-weighted distance, and give 1.14 eV to phonons, so the emission peaks at 0.62 eV. Of that relaxation, 0.32 eV is the correction for the cell's size, mostly for the ions' polarisation beyond it. The motion and its forces are only those within the cell. By the forces that set off that motion, the phonons' mean energy is 67 meV, and so the Huang–Rhys factor is 17. That makes the band 0.65 eV wide at half its height in the cold, and 0.70 eV at 300 K. The two states' parabolas cross 0.08 eV up, which is the classical barrier to capture without light. Any error in HSE06's gap passes into these energies. This capture is at the level (0/−1), 1.74 eV above the valence-band top and 1.76 eV below the conduction-band bottom. That isn't among the levels above, since the state at a charge of −1 misses being stable by 0.19 eV where it comes nearest. In that state, one O atom nearby moves 1.9 Å, and then has 1 O at 1.47 Å.", "At a charge of +1 at least one starting structure didn't settle, or rearranged the whole cell, and is left out. At a charge of −1 or above, the vacancy's holes can bond the anions around it in many ways. So further starting structures brought those anions together, or moved one towards the empty site. The most promising new structures, if any, were also relaxed in r²SCAN, and count where it finds them clearly lower. A still lower one isn't ruled out.", "These further numbers aren't settled. A state at a charge of +3 isn't counted, since this method can't put a further, loosely held hole on the same footing as the trapped first one. Another state at a charge of +1 isn't counted, since the whole cell rearranged. If they are counted, then by r²SCAN's own states, at +3, +2, +1, 0, −1, −2 and −3, without the trapped one, (+3/+2) lies 0.07 eV above the valence-band top, and the uncounted state at a charge of +1 misses being stable by 0.01 eV."]}, "run_times": {"this_property": ["Our DFT code, r²SCAN single point (10 atoms, 60 k-points): 8 s on 4 vCPUs (AMD EPYC).", "Our DFT code, HSE06 single point with band energies (10 atoms, 60 k-points, bands at 6 k-points): 86 s on 16 vCPUs (AMD EPYC).", "Our DFT code, r²SCAN single point with band energies (10 atoms, 5×5×5 k-mesh, bands at 4 k-points): 12 s on 4 vCPUs (AMD EPYC).", "Our DFT code, r²SCAN DFPT Γ-point phonons, permittivity and Born charges with their ground state (10 atoms, 96 k-points, further k-points of its own for the field's response): 30 s on 16 vCPUs (AMD EPYC).", "pydefect, finite-size charge corrections, 68 runs: 1 to 5 s each on 4 vCPUs, summing to 2.9 min.", "Its runs, timed or not, include those on the perfect crystal, and any on an element, but not those behind its hull of competing phases."]}}